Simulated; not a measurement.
{"material": "amorphous Sb₁₉As₁₅Se₆₆", "family": "infrared chalcogenide glasses", "design": {"base": "Se", "second": "Sb", "second_percent": 19, "third": "As", "third_percent": 15, "fourth": null, "fourth_percent": 0}, "nominal_atomic_percent": {"As": 15.0, "Sb": 19.0, "Se": 66.0}, "method": "A learned potential (a NEP) made 4 melts of about 100 atoms at 1400 K. The DFT code then cooled them on r²SCAN+rVV10's own forces, from 1200 to 300 K at 14 K/ps under 0.3 GPa, at Γ, with large-core PAW datasets, a cutoff of 300 eV, a smearing of 0.15 eV, steps of 10 fs and a loose convergence of the electrons. It then relaxed the atoms and the volume at 0 K, with its usual datasets. The load was chosen to bring six trial glasses near their measured densities when a learned potential cooled them. So fast a quench leaves more disorder than a real glass has, and the composition may really crystallise or unmix. The DFT code calculated the cells in r²SCAN+rVV10 at Γ, without spin. A cell counts as relaxed if no force is over 0.15 eV/Å. A learned potential proposes how the ions follow a strain or a field, and directions in which it slides are pinned. That can leave one cell's modulus a fifth too high. The moduli are Voigt's averages, an upper bound. Neighbours are counted within 0.4 Å of the sum of their covalent radii but not across four-membered rings, and their means are over the atoms. The mean bond length averages each kind of bond's median. The formation energy is from the elements' crystals, in the same build and at the same cutoff but on their own k-meshes, with no correction. The electrons' responses are plain r²SCAN's. ε∞ and the Born charges are by perturbation theory, on a shifted 2×2×2 mesh. The spectrum is the DFT code's, of independent electrons on a 2×2×2 mesh, with the empty bands raised by HSE06's shift. Tauc's line is fitted where α is 100,000 to 400,000 per cm. The index is at 1550 nm, from that spectrum alone. The index leaves out the defects' absorption, below the Tauc gap or under 0.25 eV in r²SCAN. From that cut up to the foot of the range of Tauc's fit, or to 0.2 eV above the cut if that is higher, ε₂ is capped by a curve of Tauc's form, (1 − cut/E)², which is scaled to meet the spectrum there, so that ε₂ falls to zero with no step. That shape is a choice. The index's standard error holds the cut and the cap still. A nearly gapless cell's index can be a fifth from the others'. In plain r²SCAN the mean gap of the cells is 1.30 eV at Γ, but 1.19 eV on the spectrum's mesh, so a gap at Γ can overstate a cell's band gap.", "check_against_measurements": "None of these values has been checked against measurements.", "density_g_per_cm3": {"mean": 4.729, "standard_error": 0.018, "cells": 4}, "youngs_modulus_gpa": null, "refractive_index": {"mean": 2.961, "standard_error": 0.017, "cells": 4}, "static_dielectric_constant": {"mean": 15.86, "standard_error": 0.441, "cells": 4}, "tauc_gap_ev": {"mean": 1.504, "standard_error": 0.028, "cells": 4}, "mean_coordination": {"mean": 2.38, "standard_error": 0.008, "cells": 4}, "mean_bond_length_angstrom": {"mean": 2.514, "standard_error": 0.002, "cells": 4}, "formation_energy_ev_per_atom": {"mean": -0.086, "standard_error": 0.002, "cells": 4}, "reuss_lower_bound_on_youngs_modulus_gpa": null, "neighbours": {"As": {"As": {"number": 0.133, "median_distance_angstrom": 2.49}, "Sb": {"number": 0.05, "median_distance_angstrom": 2.709}, "Se": {"number": 2.817, "median_distance_angstrom": 2.423}}, "Sb": {"As": {"number": 0.039, "median_distance_angstrom": 2.709}, "Se": {"number": 3.066, "median_distance_angstrom": 2.623}}, "Se": {"As": {"number": 0.64, "median_distance_angstrom": 2.423}, "Sb": {"number": 0.883, "median_distance_angstrom": 2.623}, "Se": {"number": 0.508, "median_distance_angstrom": 2.358}}}, "spectrum": {"note": "Near and below the gap it includes the defect states that so fast a quench leaves. There one cell's transition can dominate, and so coarse a mesh can exaggerate it.", "photon_energy_ev": [0.5, 1.0, 1.5, 2.0, 2.5, 3.0, 3.5, 4.0, 4.5], "epsilon_2": [0.0, 0.0, 0.01, 2.411, 6.331, 9.461, 11.115, 11.13, 10.633]}, "each_cells_hse06_gap_between_levels_at_gamma_ev": [1.628, 1.806, 1.776, 1.835], "hse06_shift_of_the_spectrum_ev": 0.46, "each_cells_refractive_index": [2.985, 2.928, 2.996, 2.935], "notes_on_the_results": {"why_null": "Values of youngs_modulus_gpa and reuss_lower_bound_on_youngs_modulus_gpa that aren't known to be sound are left out.", "remarks": ["HSE06's highest filled and lowest empty levels at Γ may be a defect's.", "HSE06's shift is how much further apart it puts the six levels on each side of the gap, on average, than r²SCAN does.", "Tauc's line is fitted to the cells' mean r²SCAN spectrum of independent electrons, raised by HSE06's shift, where α is 100,000 to 400,000 cm⁻¹.", "The cells that have a spectrum have a mean density of 4.729 g/cm³.", "The index depends on the place and the shape of its cut. With a linear ramp from 0.2 eV below the cut to 0.2 eV above it, in place of the cap, it would be 2.961."]}, "run_times": ["melt and quench on a learned NEP in LAMMPS, and an anneal on PET-MAD-S 1.6, of which only 4 hot melts are used here, 6 runs (100 atoms): 846 to 991 s each on 4 vCPUs (AMD EPYC).", "r²SCAN+rVV10 dynamics in the DFT code, for one of a quench's four stages, 16 runs (100 atoms): 177 to 339 s each on one H100.", "r²SCAN+rVV10 relaxation, 4 runs (100 atoms): 140 to 518 s each on 8 vCPUs (Intel Xeon).", "r²SCAN optical spectrum and HSE06 levels in the DFT code, 4 runs (100 atoms): 151 to 397 s each on 16 vCPUs (AMD EPYC, Intel Xeon).", "r²SCAN+rVV10 elastic constants in the DFT code, with the ions' moves proposed by the learned potential PET-MAD-S 1.6, 4 runs (100 atoms): 163 to 343 s each on 16 vCPUs (AMD EPYC, Intel Xeon).", "r²SCAN response to a field in the DFT code, 4 runs (100 atoms): 22 to 33 s each on one H100.", "r²SCAN+rVV10 force constants in the DFT code, along moves proposed by the learned potential PET-MAD-S 1.6, 4 runs (100 atoms): 126 to 381 s each on 16 vCPUs (AMD EPYC, Intel Xeon)."]}